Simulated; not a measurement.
{"step": "Ir(acac)* → Ir* + acac*", "abbreviations": {"acac": "acetylacetonate, C5H7O2"}, "face": "IrSi(011)", "about": "Part of a network of reactions for the thermal atomic layer deposition of IrSi on itself. The slab was cut from the crystal at rev-vdW-DF2's lattice (a = 5.556, b = 3.295, c = 6.265 Å), and is 7.4 Å thick, with its lowest 50% of atoms held and Si outermost. In rev-vdW-DF2 it had the lowest surface energy, by only 1 to 3%, of 38 endings of 9 low-index faces that aren't polar, each in its smallest cell, at chemical potentials midway between those of the film's equilibria with its two neighbouring solids. In rev-vdW-DF2's tests of this slab with Cl, CO and an adatom, a finer k-mesh than the energies' moved an energy of adsorption by up to 0.03 eV (1.6%), and more held layers by 0.07 eV (4.1%), where the percentages are of those energies' mean size.", "method": "Plane-wave PAW DFT in our DFT code. rev-vdW-DF2 made the structures and vibrations, from starts that learned potentials proposed, and r²SCAN+rVV10, optB88-vdW and RPBE are single points on those structures. optB88-vdW is close kin to rev-vdW-DF2, so their agreement shows little, and RPBE has no dispersion, so it binds large fragments too weakly. A star marks what is adsorbed. Each fragment is alone in its cell on a clean face, where a film that grows is crowded and rough. Energies are electronic, with no zero-point energy unless they say so. The slab is Ir48Si48, with its lowest 48 atoms held, in a cell of 1.57 nm² by 25 Å, with a dipole correction. Its k-mesh is 2×2 shifted for structures and 2×2 shifted for energies, which are extrapolated from a Gaussian smearing of 0.2 eV. Each energy had a search for lower electronic states. rev-vdW-DF2's also tested for a magnet, and the other methods have spin only where it found one. Wavenumbers are with the slab held still, so by the reduced mass the stretch of a bond to one of its atoms is too low, by up to about half where that atom is much the lighter. Reactants and products are each at their lowest found, and apart, from runs that aren't among those timed here. Atoms count as bonded within 1.22 times the sum of their covalent radii plus 0.1 Å, and hollows of different stacking aren't told apart.", "search": "The learned potential PET-MAD began 32 scans, and refined the lowest, which it also tried at 24 other places. Another learned potential climbed from 32 copies of the lowest tops. DFT tried 3 of the lowest paths, and a lower one may exist. Moves between sites and conformers are taken to be faster than the step. One calculator jumped between all these structures, which is the likely cause of any warning on its trajectory's energy.", "known_errors": ["Against 15 barriers of small molecules on Ru, Rh, Ir and NiAl, derived from measurements (three are those of functionals that match molecular beams, one of them RPBE), the mean absolute error was 0.41 eV (46% of the mean size) in rev-vdW-DF2, 0.50 (55%) in r²SCAN+rVV10, 0.35 (39%) in optB88-vdW and 0.16 (18%) in RPBE. On average rev-vdW-DF2 put the 7 from the gas 0.56 eV (77%) too low, the 5 splittings on the surface 0.29 eV (31%) too low and the 3 recombinations 0.28 eV (22%) too high. In rev-vdW-DF2, 29 differences between them of over 0.2 eV (0.87 on average) were 58% off, and 86% had the right sign. So rev-vdW-DF2 missed our pass mark (0.2 eV and 25%, with differences under 50% off and 85% right in sign). RPBE met it. Trends between faces are barely tested. No measured case had a halogen, a precursor or a large ligand, or was on Mo or a silicide.", "In all 26 whole reactions that were checked against tabulated enthalpies (of metal halides, carbonyls and RuO₄), all four methods put the way from the gaseous precursor to the film too far uphill, by a mean 1.6 to 1.9 eV a molecule (47% to 57% of the mean size). Their spread doesn't show this error, and how it's shared among the steps is unknown.", "A random 162 steps were searched again on PET-MAD alone, about three times as hard and from another seed. In rev-vdW-DF2 its top was over 0.1 eV lower (about 14% of a typical barrier) in 24, and that much higher in 11. Only 10 of the lower ones were converged saddles that lead to the products, and those were at most 0.5 eV lower.", "As a test of the program alone, VASP made r²SCAN+rVV10 single points on the same structures for 1099 steps of smaller fragments without spin. Its barriers differed from our DFT code's by a mean 0.004 eV (0.6% of their mean size), and by at most 0.03."], "outcome": "The top is a saddle that was converged on DFT's forces, with a negative curvature along its mode. DFT relaxations from its two sides gave the structures before and after it. Those could stop at 0.05 eV/Å, so either may be a shelf and no true minimum.", "top_above_the_reactants_eV": {"rev-vdW-DF2": 0.82, "r²SCAN+rVV10": 0.97, "optB88-vdW": 0.78, "RPBE": 0.76, "range": "0.21 eV, 25% of their mean size (0.19 eV without RPBE)"}, "reaction_energy_eV": {"rev-vdW-DF2": 0.09, "r²SCAN+rVV10": 0.06, "optB88-vdW": 0.24, "RPBE": 0.48, "range": "0.42 eV, 193% of their mean size (0.18 eV without RPBE)", "signs": "agree"}, "rates": {"about": "By transition-state theory, at kT/h over the highest in free energy of the top and the two sides, with no tunnelling, diffusion or count of equivalent paths. Where two fragments meet, a constant is per site, and is to be multiplied by both coverages. The adsorbate's atoms vibrate harmonically on a rigid slab, with imaginary modes and those under 50 cm⁻¹ raised to that, which understates the entropy of what is loosely bound.", "°C": [200, 300, 400], "forward": {"rev-vdW-DF2_zero_point_change_to_the_top_eV": 0.0, "rev-vdW-DF2_prefactor_over_the_top_at_300_°C_per_s": "4.2e+12", "log10_rate_constant_per_s": {"rev-vdW-DF2": [3.9, 5.4, 6.5], "r²SCAN+rVV10": [2.3, 4.1, 5.4], "optB88-vdW": [4.3, 5.8, 6.8], "RPBE": [4.5, 6.0, 7.0], "range": [2.2, 1.9, 1.6], "range_without_RPBE": [2.0, 1.7, 1.4]}}, "backward": {"rev-vdW-DF2_zero_point_change_to_the_top_eV": -0.01, "rev-vdW-DF2_prefactor_over_the_top_at_300_°C_per_s": "4.2e+14", "log10_rate_constant_per_s": {"rev-vdW-DF2": [6.8, 8.3, 9.3], "r²SCAN+rVV10": [4.9, 6.7, 7.9], "optB88-vdW": [8.9, 10.0, 10.7], "RPBE": [11.6, 12.2, 12.6], "range": [6.7, 5.5, 4.7], "range_without_RPBE": [4.0, 3.3, 2.8]}}}, "in_rev-vdW-DF2": {"apart": {"Ir(acac)*": "Ir to 4 Ir and 2 Si; O to 1 Si", "Ir*": "Ir to 4 Ir and 2 Si", "acac*": "C to 1 Ir (×3); O to 1 Si (×2)"}, "along_the_path": {"before": {"eV_against_the_top_on_the_structures_mesh": -0.81, "parting_Ir1–O15_Å": 2.06, "bonded": "Ir to 4 Ir and 2 Si; O to 1 Si"}, "top": {"eV_against_the_top_on_the_structures_mesh": 0.0, "parting_Ir1–O15_Å": 2.65, "bonded": "Ir to 4 Ir and 2 Si; O to 1 Si (×2)"}, "after": {"eV_against_the_top_on_the_structures_mesh": -0.04, "parting_Ir1–O15_Å": 3.15, "bonded": "Ir to 4 Ir and 2 Si; O to 1 Si (×2)"}}, "at_the_top": {"bonds_to_the_slab_Å": {"Ir1–Si(s)": [2.25, 2.35], "Ir1–Ir(s)": [2.58, 2.73, 2.75, 2.79], "O7–Si(s)": [1.8], "O15–Si(s)": [2.0]}, "own_bonds_Å": {"C2–C6": 1.49, "C6–O7": 1.3, "C6–C8": 1.4, "C8–C10": 1.4, "C10–C11": 1.49, "C10–O15": 1.3}, "bader_charge_e": -1.7, "bader_charges_e": {"Ir1": -0.82, "C2": 0.01, "C6": 0.69, "O7": -1.3, "C8": -0.03, "C10": 0.69, "C11": 0.0, "O15": -1.22}, "work_function_eV": {"clean": 4.95, "with_it": 4.08}, "d_band_centre_of_the_bonded_atoms_when_clean_eV": -2.11, "largest_move_of_a_slab_atom_Å": 0.53, "wavenumbers_cm-1": "36i 38 49 93 109 114 134 140 149 151 170 200 238 287 408 435 511 540 623 663 781 928 942 996 1001 1008 1009 1155 1288 1309 1343 1344 1398 1405 1415 1417 1486 1531 2893 2905 2977 2988 3044 3055 3123", "structure_Å": "Ir1 0.00 0.00 0.66; C2 6.06 -2.06 3.18; H3 6.34 -1.54 4.10; H4 6.78 -1.83 2.38; H5 6.10 -3.15 3.33; C6 4.71 -1.67 2.70; O7 4.28 -2.35 1.67; C8 3.96 -0.64 3.27; H9 4.38 -0.07 4.10; C10 2.64 -0.40 2.89; C11 1.79 0.65 3.53; H12 0.80 0.24 3.78; H13 2.26 1.07 4.43; H14 1.63 1.45 2.79; O15 2.07 -1.08 1.93; Si(s) 0.16 -0.03 -1.68; Ir(s) 0.80 -2.24 -0.79; Ir(s) 0.36 2.32 -0.76; Ir(s) 2.40 0.37 -0.59; Ir(s) -1.81 -1.30 -0.63; Si(s) -1.84 1.28 0.43; Si(s) 3.10 -1.86 0.40"}}, "run_times": ["a search for a fragment's poses with the learned potential PET-MAD (111 atoms): 1,038 s on 16 vCPUs (AMD EPYC).", "a search for a step's saddles with the learned potential PET-MAD (111 atoms): 1,680 s on 16 vCPUs (Intel Xeon).", "rev-vdW-DF2 search for a saddle and its ends in our DFT code, with the learned potential PET-MAD choosing the steps, 2 runs (111 atoms): 1,033 to 7,090 s each on 16 vCPUs (AMD EPYC, Intel Xeon).", "rev-vdW-DF2 relaxation of a slab in our DFT code (96 atoms): 55 s on 16 vCPUs (AMD EPYC).", "rev-vdW-DF2 single point on a slab in our DFT code, with a search for lower electronic states, 3 runs (96 to 111 atoms): 29 to 859 s each on 16 vCPUs (AMD EPYC, Intel Xeon).", "r²SCAN+rVV10 single point on a slab in our DFT code, with a search for lower electronic states, 2 runs (96 to 111 atoms): 116 to 451 s each on 16 vCPUs (AMD EPYC, Intel Xeon).", "optB88-vdW single point on a slab in our DFT code, with a search for lower electronic states, 2 runs (96 to 111 atoms): 31 to 52 s each on 16 vCPUs (AMD EPYC).", "RPBE single point on a slab in our DFT code, with a search for lower electronic states, 2 runs (96 to 111 atoms): 21 to 34 s each on 16 vCPUs (AMD EPYC).", "searches for saddles and their ends with a learned potential, and not DFT (111 atoms): 48 s on one shared H100.", "rev-vdW-DF2 force constants of an adsorbate by finite differences in our DFT code, 3 runs (111 atoms): 614 to 693 s each on 16 vCPUs (AMD EPYC)."]}